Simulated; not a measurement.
{"formula": "BaZn(SeO3)2", "space_group": "P2_1/c", "property": "spin–orbit splittings at the band edges", "method": {"name": "r²SCAN with spin–orbit coupling", "program": "dft", "known_error": "In our tests on 11 semiconductors with no atom heavier than tellurium, r²SCAN's split-off energies were typically 5% under the measured ones (in Carrier and Wei, arXiv:cond-mat/0403409), while its gaps are usually too narrow, and its spin splittings have had only one test against measurement (Sakano et al., arXiv:1205.3005)."}, "notes": ["The bands, and so the gap, were made self-consistent with spin–orbit coupling, with no atom moved.", "The crystal has an inversion, which with time reversal keeps every level twofold, so no band's spins are split.", "Coordinates of k are in the reciprocal axes of the conventional cell.", "The remaining notes are on the crystal's structure and ground state.", "The gap in r²SCAN is typically 20 to 30% too narrow, by our tests."], "caution": "The crystal's structure or ground state is in some doubt; see the notes after the results.", "structure": {"cell": {"a": 5.552, "b": 16.6, "c": 8.53, "beta": 123.26}, "sites": [["Ba", "4e", 0.0237, 0.2186, 0.1482], ["Zn", "4e", 0.2616, 0.0806, 0.9044], ["Se", "4e", 0.2852, 0.5661, 0.1701], ["Se", "4e", 0.4508, 0.6326, 0.8362], ["O", "4e", 0.0849, 0.6491, 0.6904], ["O", "4e", 0.1079, 0.6533, 0.1036], ["O", "4e", 0.191, 0.5298, 0.3184], ["O", "4e", 0.3667, 0.0928, 0.1638], ["O", "4e", 0.4548, 0.2179, 0.5408], ["O", "4e", 0.4563, 0.1521, 0.8225]], "relaxed_in": "r²SCAN", "starting_structure": "a calculated one from the Materials Project"}, "values": {"r²SCAN_gap_without_the_coupling_eV": 4.28, "r²SCAN_gap_with_the_coupling_eV": 4.28, "valence_top_at": "near k = (0.42, 0, −0.38)", "conduction_bottom_at": "near k = (0.27, 0, −0.63)", "valence_spin_splitting_meV": 0, "valence_spin_splitting_coefficient_α_eV_Å": 0, "conduction_spin_splitting_meV": 0, "conduction_spin_splitting_coefficient_α_eV_Å": 0}, "measured": ["Measured on BaZn(SeO3)2 (phase not stated): optical gap 3.8 eV (monoclinic).", "Measured on BaZn(SeO3)2 (monoclinic): optical gap 3.8 eV."], "ground_state": {"method": "r²SCAN", "program": "dft", "energy_above_hull_meV_per_atom": 0, "magnetic_order": "none"}, "notes_on_the_results": {"notes": ["Without the coupling, neither edge is a threefold level that lies clear of the other bands, so no split-off energy is given.", "The remaining notes are on the crystal's structure and ground state.", "Learned potentials relaxed some other structures of this formula and put them higher, and DFT didn't calculate them, so one may still be lower."]}, "run_times": {"this_property": ["r²SCAN+SOC single point with band energies (40 atoms, 16 k-points, with a search for the band edges over many further k-points): 61 s on 16 vCPUs (AMD EPYC)."]}}